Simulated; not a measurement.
{"formula": "SmCuO2", "space_group": "R-3m", "property": "effective masses", "method": {"name": "r²SCAN without spin–orbit coupling or phonons, as the bare bands' conductivity masses, averaged over each edge's carriers at 300 K", "program": "Our DFT code and BoltzTraP2 26.3.1", "known_error": "We have no test with 4f electrons in the core, and in our tests against HSE06 with spin–orbit coupling, r²SCAN's mean masses were 8% off for the electrons of 12 semiconductors and 13% off for the holes of nine, which were mostly too light."}, "notes": ["A carrier's mass is the harmonic mean over directions.", "The distance to the next band is the least at one k-point, among the states within 0.1 eV of the edge.", "Real 4f levels, which are left out, can lie within the gap, and then take the place of a band edge.", "Coordinates of k are in the reciprocal axes of the conventional cell.", "The remaining notes are on the crystal's structure and ground state.", "Sm is calculated as trivalent, with its 4f electrons held in the core, so their moment and levels are left out. Its PAW file is pslibrary's, regenerated with an added f projector that was set by agreement with VASP.", "r²SCAN binds monovalent Cu in oxides too weakly against divalent Cu and the metal, by about 0.1 eV for each Cu atom in our test against measurement. So it makes Cu₂O unstable against CuO and Cu, though the real one is stable. Sm's empty 4f level may really lie below the conduction band, and narrow the gap.", "r²SCAN puts Cu's and Ag's filled d levels too high, so such a compound's gap is typically 0.8 to 1.5 eV too narrow, and can close."], "caution": "Some of these results are doubtful; see the notes after them.", "values": {"electron_mass_mₑ": 0.65, "electron_masses_by_direction_mₑ": {"in the ab plane": 0.62, "along c": 0.73}, "electron_density_of_states_mass_mₑ": 1.5, "effective_density_of_conduction_states_at_300_K_per_cm3": 4.7e+19, "conduction_bottom_at": "zone-boundary point k = (0.5, 0, 0.5)", "distance_to_the_next_conduction_band_eV": 1.56, "hole_mass_mₑ": 2.7, "hole_masses_by_direction_mₑ": {"in the ab plane": 3.7, "along c": 1.7}, "hole_density_of_states_mass_mₑ": 7.0, "effective_density_of_valence_states_at_300_K_per_cm3": 4.6e+20, "valence_top_at": "zone-boundary point k = (0, 0, 1.5)", "distance_to_the_next_valence_band_eV": 0.0}, "structure": {"cell": {"a": 3.664, "c": 17.006}, "sites": [["Sm", "3a", 0, 0, 0], ["Cu", "3b", 0, 0, 0.5], ["O", "6c", 0, 0, 0.3941]], "relaxed_in": "r²SCAN", "starting_structure": "a measured one from the Crystallography Open Database"}, "ground_state": {"method": "r²SCAN", "program": "our DFT code", "energy_above_hull_meV_per_atom": 35, "magnetic_order_without_4f_moments": "none"}, "notes_on_the_results": {"notes": ["Two bands meet at the valence top.", "HSE06 puts the valence top near k = (0.34, 0.31, 0.5), so the holes' masses may differ from these."]}, "run_times": {"this_property": ["Our DFT code, r²SCAN single point with band energies, 5 runs (4 atoms, 196 k-points): from 7 s (bands at 300 k-points) to 13 s (bands at 320 k-points) on 4 vCPUs (AMD EPYC), summing to 46 s.", "BoltzTraP2, band interpolation and Boltzmann transport (4 atoms, 4 bands, 613 irreducible k-points): 13 s on 4 vCPUs (Intel Xeon).", "Together these used 3.9 vCPU-minutes."]}}